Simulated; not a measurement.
{"subject": "Diffusion of one Co adatom on Si(100)-(2×1), with one Cl on each dimer atom", "series": ["Adatoms on Si(100)-(2×1), with one Cl on each dimer atom, in which the adatom changes"], "substrate": "The cell has Cl₈H₁₆Si₅₆ and one adatom, in 10.87 × 10.87 Å at 90°, and is 26.4 Å high. The slab was cut from the bulk crystal, with 7 atomic layers and an H-capped back. The lowest 2 layers and their H are held. Its lattice constants are r²SCAN+rVV10's. The clean slab was relaxed in each semilocal method, also from one random shake, which found nothing lower by over 0.02 eV.", "method": {"r²SCAN+rVV10": "Plane-wave PAW in the DFT code, with a cutoff of 510 eV (the middle of a smooth one), 2 × 2 k-points shifted off Γ, Gaussian smearing of 0.01 eV extrapolated to zero, and a dipole correction. Spin is collinear, with a free moment. Each site and saddle is converged to 0.03 eV/Å on DFT's own forces, and each saddle's DFT curvature along its path is negative or nearly zero, unless a doubt says otherwise. Forces had an SCF tolerance of 1e-6 eV an atom, which is looser than the default. Each energy had the default, and the program's search for lower electronic states.", "rev-vdW-DF2": "Converged in the same way in the same cell, with a cutoff of 510 eV. Its points began at r²SCAN+rVV10's, and it had no search of its own for other sites or paths.", "PBEsol": "Converged in the same way in the same cell, with a cutoff of 510 eV. Its points began at r²SCAN+rVV10's, and it had no search of its own for other sites or paths.", "HSE06+D3(BJ)": "Single points on r²SCAN+rVV10's structures, at 510 eV, with the search for lower electronic states. D3 has its published weights, under which its coefficients can jump along a path, so the barriers are HSE06's without it. Only each route's highest saddle was repeated.", "search": "The learned potential PET-OMat-S v1.0.0, corrected to this case's 210 r²SCAN+rVV10 points, proposed the structures. From 14 unlike places it found 13 sites and traced 11 paths between sites. Exchange with the surface's atoms isn't covered. Every energy here is DFT's, but which sites a saddle joins, and the stability of each point in other directions, rest on that corrected potential. Two uncorrected potentials also relaxed starts on and between the surface's caps, and gave no new low site. Its last rounds also let routes stop at minima beneath the surface that lie above the lowest site, and those then count among its sites.", "left_out": "The energies have no zero-point or thermal part, and no spin–orbit coupling. The cell is neutral, and the surface has no defects but those named."}, "known_errors": ["Against 87 measured barriers on flat faces, mostly of metals, r²SCAN+rVV10's median error is 26% (0.08 eV), more often too high than too low, which misses our mark of 20%. Between cases that share an adatom or a substrate and differ by over 0.1 eV, it has the right order in 169 of 186 pairs, with a mean error of 47% of the mean difference. The measurements have errors too, and those of different laboratories sometimes differ severalfold. Only 9 of them aren't on metals (Ge(001), Si(001), TiO2(110), graphene), and there the median error is 31% (0.09 eV), or 26% in PBEsol.", "Against 26 measured adsorption energies of metal atoms, nearly all on metals, r²SCAN+rVV10's median error is 26% (0.53 eV; always guessing the measured median gives 15%), and it binds too strongly in 21. That misses our mark of 10%.", "A harder search from other starts, begun on another potential, was made for 19 random cases of this sort (4 slower ones, on the less symmetric faces above all, had not ended, and may do worse). It changed 1 of 18 barriers by over 0.03 eV (+0.12 eV), and 3 more had a value in only one of the searches. Rearranged structures are only met by chance, and it met one over 0.1 eV below the usual search's lowest in 4 of those cases. In one its lowest site was 0.1 eV (3%) lower.", "Thicker or wider slabs of this sort weren't tried with an adatom."], "meanings": "An adsorption energy is from the clean slab and the free atom, and is negative where the atom binds. A barrier for hopping is the highest saddle on the lowest route that was found from the adatom's lowest site to a copy of it, less that site's energy. A structure counts as rearranged, and not as a site, if an atom of the slab has left its place, or if the adatom lies over 2 Å below where it would touch the slab from above (by covalent radii). The capping Cl isn't counted in that height, so a site may lie between the caps or under them. At a site no such Cl has come off the slab.", "doubts": ["Some of these results are doubtful; see the notes after them."], "energies_eV": {"barrier for hopping, in the easiest direction": {"r²SCAN+rVV10": 0.827, "rev-vdW-DF2": 1.11, "PBEsol": 1.345}, "adsorption energy": {"r²SCAN+rVV10": -3.479, "rev-vdW-DF2": -4.038, "PBEsol": -5.074, "HSE06+D3(BJ)": -2.281}}, "not_found": ["The barrier for hopping in the easiest direction isn't given in HSE06, as a saddle of the route on top is lower in it, though that route's others weren't tried."], "agreement_between_methods": ["The barrier for hopping spans 0.518 eV among these 3 methods, or 47% of their mean size.", "The adsorption energy spans 2.793 eV among these 4 methods, or 75% of their mean size.", "They agree on the sign of each energy that more than one of them gives."], "rates_per_second": {"about": "At 25, 100, 250 and 400 °C, for crossing one copy of that saddle from the site that its barrier counts from, by transition-state theory with no tunnelling or recrossing. Every method takes r²SCAN+rVV10's prefactors, which treat the adatom alone, on a held slab, as a quantum harmonic oscillator. The prefactors haven't been checked against measurements, and an error of 0.1 eV in a barrier changes a rate 49-fold at 25 °C and 5.6-fold at 400 °C.", "hopping, in the easiest direction": {"prefactor": "4.5e12, 4.5e12, 4.5e12, 4.5e12 (from vibrations of 6.6, 6.8 and 7.1 THz at the site, and 7.9 and 8.9 THz across the saddle)", "r²SCAN+rVV10": "4.7e-2, 3.0e1, 4.8e4, 2.9e6", "rev-vdW-DF2": "7.7e-7, 4.5e-3, 9.0e1, 2.2e4", "PBEsol": "8.2e-11, 3.0e-6, 4.9e-1, 3.8e2", "fastest_over_slowest": "5.7e8, 9.9e6, 9.8e4, 7.6e3"}}, "routes_in_r²SCAN+rVV10": {"barrier for hopping, in the easiest direction": "Routes of this height span the whole plane. On the corrected potential one of them has 2 moves, of 2.3 and 2.3 Å, and advances by (-2.7, -2.7) Å. It stops at a minimum beneath the surface. "}, "sites_and_saddles_in_r²SCAN+rVV10": {"lowest site": {"nearest_neighbours_A": "2 Si at 2.23, 4 Si at 2.32, 1 Si at 2.46", "height_over_the_clean_slab's_outermost_atom_A": -2.15, "most_displaced_atom_of_the_slab": "Cl, by 0.20 Å", "adatom's_Bader_charge_e": -0.31, "adatom's_Hirshfeld_moment_muB": 0.94, "cell's_moment_muB": 1.0, "highest_filled_and_lowest_empty_level_at_the_sampled_k_points_from_the_vacuum_eV": {"r²SCAN+rVV10": [-5.62, -5.07], "HSE06+D3(BJ)": [-5.9, -4.56]}, "atoms_around_the_adatom_A": "Co 0.00 0.00 0.00; Si -1.39 1.39 -1.05; Si 1.39 -1.39 -1.05; Si 0.45 2.26 0.26; Si 2.26 0.44 0.25; Si -0.45 -2.26 0.25; Si -2.26 -0.45 0.26; Si 0.00 0.00 -2.46; Cl -0.08 2.88 2.15; Cl -2.88 0.08 2.15; Cl 0.08 -2.88 2.15; Cl 2.89 -0.09 2.15"}, "saddle of the hop": {"energy_over_the_lowest_site_eV": 0.827, "place": "beneath the surface", "nearest_neighbours_A": "2 Si at 2.17, 1 Si at 2.20, 2 Si at 2.33", "height_over_the_clean_slab's_outermost_atom_A": -2.89, "most_displaced_atom_of_the_slab": "Si, by 0.53 Å", "adatom's_Bader_charge_e": -0.52, "adatom's_Hirshfeld_moment_muB": 1.0, "cell's_moment_muB": 1.0, "highest_filled_and_lowest_empty_level_at_the_sampled_k_points_from_the_vacuum_eV": {"r²SCAN+rVV10": [-5.91, -4.88], "HSE06+D3(BJ)": [-6.27, -4.61]}, "adatom's_rough_share_of_the_motion_along_the_path": 0.89, "atoms_around_the_adatom_A": "Co 0.00 0.00 0.00; Si 0.70 -1.73 1.11; Si -1.73 0.70 1.11; Si 0.92 0.93 -1.76; Si 2.27 -0.50 -0.17; Si -0.50 2.27 -0.17; Si -1.79 -1.78 -1.61; Si -0.46 -0.46 -3.04; Si -0.51 -3.22 -0.20; Si -3.22 -0.51 -0.20; Si 3.10 1.39 0.96; Si 1.38 3.11 0.96; Cl -2.06 0.95 3.10; Cl 0.96 -2.07 3.10"}, "other site 1, beneath the surface": {"energy_over_the_lowest_site_eV": 0.072, "place": "beneath the surface", "nearest_neighbours_A": "1 Si at 2.33, 2 Si at 2.40, 1 Si at 2.46, 1 Si at 2.54, 1 Si at 2.55, 1 Si at 2.70, 1 Si at 2.75", "height_over_the_clean_slab's_outermost_atom_A": -5.85, "most_displaced_atom_of_the_slab": "Si, by 0.10 Å", "adatom's_Bader_charge_e": 0.05, "adatom's_Hirshfeld_moment_muB": 1.02, "cell's_moment_muB": 1.0, "highest_filled_and_lowest_empty_level_at_the_sampled_k_points_from_the_vacuum_eV": {"r²SCAN+rVV10": [-5.38, -4.72]}, "atoms_around_the_adatom_A": "Co 0.00 0.00 0.00; Si -1.25 1.25 1.51; Si 1.52 1.22 -1.39; Si -1.23 -1.52 -1.39; Si 1.52 -1.52 1.20; Si 0.14 2.54 0.06; Si -2.54 -0.15 0.06; Si 0.20 -0.20 2.69; Si 0.16 -0.16 -2.74; Si 2.89 -0.17 -0.11; Si 0.16 -2.89 -0.11"}, "other site 2, beneath the surface": {"energy_over_the_lowest_site_eV": 0.074, "place": "beneath the surface", "nearest_neighbours_A": "2 Si at 2.20, 2 Si at 2.32, 1 Si at 2.51", "height_over_the_clean_slab's_outermost_atom_A": -3.4, "most_displaced_atom_of_the_slab": "Si, by 0.36 Å", "adatom's_Bader_charge_e": -0.38, "adatom's_Hirshfeld_moment_muB": 0.93, "cell's_moment_muB": 1.0, "highest_filled_and_lowest_empty_level_at_the_sampled_k_points_from_the_vacuum_eV": {"r²SCAN+rVV10": [-5.26, -4.71]}, "atoms_around_the_adatom_A": "Co 0.00 0.00 0.00; Si -1.10 1.10 1.55; Si 1.10 -1.10 1.55; Si -1.41 -1.40 -1.19; Si 1.40 1.40 -1.19; Si 0.00 0.00 -2.51; Si -0.04 -2.69 0.30; Si 0.04 2.69 0.30; Si -2.69 -0.04 0.30; Si 2.69 0.04 0.30; Cl 1.24 -1.24 3.57; Cl -1.24 1.24 3.58"}, "other site 3, beneath the surface": {"energy_over_the_lowest_site_eV": 0.085, "place": "beneath the surface", "nearest_neighbours_A": "1 Si at 2.29, 1 Si at 2.30, 1 Si at 2.44, 1 Si at 2.50, 1 Si at 2.52, 1 Si at 2.62, 1 Si at 2.64", "height_over_the_clean_slab's_outermost_atom_A": -4.79, "most_displaced_atom_of_the_slab": "Cl, by 0.19 Å", "adatom's_Hirshfeld_moment_muB": 0.99, "cell's_moment_muB": 1.0, "highest_filled_and_lowest_empty_level_at_the_sampled_k_points_from_the_vacuum_eV": {"r²SCAN+rVV10": [-5.51, -4.81]}, "atoms_around_the_adatom_A": "Co 0.00 0.00 0.00; Si 1.36 -1.35 -1.24; Si -1.45 1.46 -1.02; Si -0.06 0.08 -2.44; Si -1.30 -1.31 1.70; Si 1.32 1.31 1.69; Si -0.02 -2.62 0.16; Si 2.63 0.04 0.16; Si -2.75 0.08 0.41; Si -0.06 2.77 0.41; Si 0.45 -0.44 2.98; Si 2.16 -2.15 2.89"}}, "clean_surface": {"band_edges_on_a_Γ_centred_2x2_mesh_from_the_vacuum_eV": {"r²SCAN+rVV10": [-6.15, -4.9], "HSE06+D3(BJ)": [-6.49, -4.8]}, "the_same_at_the_k_points_of_the_adatom's_runs,_which_can_miss_the_edges": {"r²SCAN+rVV10": [-6.22, -4.71], "HSE06+D3(BJ)": [-6.55, -4.6]}}, "free_atom": {"moment_muB": {"r²SCAN+rVV10": 3.0, "rev-vdW-DF2": 3.0, "PBEsol": 3.0, "HSE06+D3(BJ)": 3.0}}, "notes_on_the_results": {"doubts": ["On the corrected potential, an endless route that avoids the lowest site has its top above that site by only 0.70 eV in r²SCAN+rVV10. So diffusion over long distances may need less than the barrier here, which includes leaving that site.", "At the lowest site the atom lies within the top layers, with six or more of their atoms around it, so it is no ordinary adatom.", "The saddle of the hop lies beneath the surface.", "For the saddle of the hop, the program warned in HSE06+D3(BJ) that D3's coefficients switch near this geometry, which affects the adsorption energy.", "The methods give the adatom unlike spins at its lowest site, with 0.9 μB in r²SCAN+rVV10, 0.0 μB in rev-vdW-DF2, 0.0 μB in PBEsol and 1.0 μB in HSE06+D3(BJ)."]}, "run_times": ["r²SCAN+rVV10 relaxation of a clean slab (80 atoms): 61 s on 16 vCPUs (AMD EPYC).", "search for sites and paths on the learned potential PET-OMat-S v1.0.0 (81 atoms): 272 s on 8 vCPUs (Intel Xeon).", "r²SCAN+rVV10 single points that steer the search in the DFT code, 25 runs (81 atoms): 55 to 766 s each on 16 vCPUs (AMD EPYC, AMD EPYC 9755, Intel Xeon, Intel Xeon 6975P-C).", "search for sites and paths on the learned potential PET-OMat-S v1.0.0, corrected to the DFT points so far, 5 runs (81 atoms): 477 to 1,418 s each on 8 vCPUs (AMD EPYC, Intel Xeon).", "search for sites and paths on the learned potential PET-OMat-S v1.0.0, corrected to the DFT points so far, 9 runs (81 atoms): 400 to 1,300 s each on 16 vCPUs (AMD EPYC, Intel Xeon).", "r²SCAN+rVV10 points that settle a minimum, and its search for lower states, in the DFT code, 6 runs (81 atoms): 216 to 980 s each on 16 vCPUs (AMD EPYC, Intel Xeon, Intel Xeon 6975P-C, Intel Xeon Platinum 8488C).", "r²SCAN+rVV10 points that settle a saddle, and its search for lower states, in the DFT code, 21 runs (81 atoms): 157 to 2,315 s each on 16 vCPUs (AMD EPYC, Intel Xeon, Intel Xeon 6975P-C).", "search for sites between the caps, on the learned potential PET-OMat-S v1.0.0 (81 atoms): 38 s on 16 vCPUs (Intel Xeon).", "search for sites between the caps, on the learned potential PET-MAD-S v1.6.0 (81 atoms): 57 s on 16 vCPUs (Intel Xeon).", "r²SCAN+rVV10 single point of a clean slab, with the search for lower states, in the DFT code (80 atoms): 48 s on 16 vCPUs (AMD EPYC).", "r²SCAN+rVV10 states of a free atom in the DFT code (1 atoms): 152 s on 8 vCPUs (AMD EPYC).", "r²SCAN+rVV10 single point of a clean slab, for its band edges, in the DFT code (80 atoms): 9 s on one H200.", "r²SCAN+rVV10 single points for the adatom's vibrations in the DFT code, 2 runs (81 atoms): 248 to 276 s each on 16 vCPUs (Intel Xeon, Intel Xeon 6975P-C).", "rev-vdW-DF2 relaxation of a clean slab, 2 runs (80 atoms): 29 to 65 s each on 16 vCPUs (AMD EPYC).", "rev-vdW-DF2 single point of a clean slab, with the search for lower states, in the DFT code (80 atoms): 61 s on 16 vCPUs (AMD EPYC).", "rev-vdW-DF2 states of a free atom in the DFT code (1 atoms): 67 s on 8 vCPUs (AMD EPYC).", "rev-vdW-DF2 points that settle a minimum, and its search for lower states, in the DFT code, 3 runs (81 atoms): 331 to 437 s each on 16 vCPUs (Intel Xeon).", "rev-vdW-DF2 points that settle a saddle, and its search for lower states, in the DFT code, 2 runs (81 atoms): 337 to 1,791 s each on 16 vCPUs (Intel Xeon).", "PBEsol relaxation of a clean slab, 2 runs (80 atoms): 17 to 48 s each on 16 vCPUs (AMD EPYC).", "PBEsol single point of a clean slab, with the search for lower states, in the DFT code (80 atoms): 51 s on 16 vCPUs (AMD EPYC).", "PBEsol states of a free atom in the DFT code (1 atoms): 52 s on 8 vCPUs (AMD EPYC).", "PBEsol points that settle a minimum, and its search for lower states, in the DFT code, 3 runs (81 atoms): 102 to 350 s each on 16 vCPUs (AMD EPYC, Intel Xeon).", "PBEsol points that settle a saddle, and its search for lower states, in the DFT code, 2 runs (81 atoms): 938 to 1,307 s each on 16 vCPUs (Intel Xeon).", "HSE06+D3(BJ) single point of a clean slab, with the search for lower states, in the DFT code (80 atoms): 27 s on one H200.", "HSE06+D3(BJ) states of a free atom in the DFT code (1 atoms): 136 s on 8 vCPUs (AMD EPYC).", "HSE06+D3(BJ) single point of a clean slab, for its band edges, in the DFT code (80 atoms): 8 s on one H200.", "HSE06+D3(BJ) single points, with the search for lower states, in the DFT code (81 atoms): 69 s on one H100."]}